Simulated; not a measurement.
{"formula": "MgAg3Zn4", "space_group": "Immm", "property": "surface energy and work function", "of": {"face": "(0 0 1)", "termination": "half a plane of Zn, with AgZn at 1.89 Å beneath it as cut"}, "method": {"name": "r²SCAN on a slab", "program": "dft", "known_error": "In our r²SCAN tests, work functions were 0.2 eV too low on average and up to 0.7 (37 faces of 16 crystals), and five elements' mean surface energies within 21% of measurement; compounds' are untested."}, "notes": ["The surface stress is rough: in our test on one face of a metal, it went from 0.8 to 1.9 N/m with the mesh and the thickness.", "The cut leaves half of one plane on each side, and a face that ends in a whole plane can have very different values.", "The cut breaks 38.1 Zn–Zn (2.73 to 2.80 Å) and 25.4 Ag–Zn (2.72 to 2.76 Å) bonds per nm², for the two new faces together.", "The slab is bare and stoichiometric. A learned potential (PET-OMat) chose its cut and starting positions, from which r²SCAN relaxed it. A reconstruction may have been missed, and no other thickness was tried."], "caution": "Some of these results are doubtful; see the notes after them.", "structure": {"cell": {"a": 3.931, "b": 4.001, "c": 16.019}, "sites": [["Mg", "2a", 0, 0, 0], ["Ag", "2c", 0.5, 0.5, 0], ["Ag", "4j", 0.5, 0, 0.1316], ["Zn", "4i", 0, 0, 0.2494], ["Zn", "4j", 0.5, 0, 0.3674]], "relaxed_in": "r²SCAN", "starting_structure": "a calculated one from the Alexandria database", "slab": {"atoms": 32, "thickness_A": 16.0, "surface_cell": {"a": 4.0, "b": 7.86, "gamma": 90.0}}}, "values": {"surface_energy_J_per_m2": 1.05, "work_function_eV": 4.09, "tensile_surface_stress_averaged_over_directions_N_per_m": -2.3, "outer_atoms_move_out_from_slab_middle_A": {"Zn": {"least": -0.73, "greatest": -0.59}}}, "ground_state": {"method": "r²SCAN", "program": "dft", "energy_above_hull_meV_per_atom": 35, "magnetic_order": "none"}, "notes_on_the_results": {"notes": ["Relaxing forms new Zn–Zn bonds of 2.80 Å in place of severed ones.", "It moves Zn atoms by up to 1.8 Å, so the values are of a face that has rearranged, and may no longer end as it was cut.", "Another cut of this face gives 0.96 J/m², as the mean of its two sides."]}, "run_times": {"this_property": ["The learned potential PET-OMat, first guess at the structure, which DFT may not use (8 atoms): 9 s on 4 vCPUs (Intel Xeon).", "The learned potential PET-OMat, screening and relaxations of candidate slabs, 3 runs (at most 112 atoms): from 50 s (1 face) to 3.6 min (14 faces) on 16 vCPUs (AMD EPYC), summing to 5.3 min.", "r²SCAN relaxation in a fixed cell, 6 runs (cell with vacuum): from 31 s (16 atoms, 90 k-points, 4 steps) to 89 s (48 atoms, 25 k-points, 4 steps) on 16 vCPUs, summing to 5.5 min.", "r²SCAN single point, 11 runs: from 15 s (16 atoms, 196 k-points, cell with vacuum) to 5.0 min (48 atoms, 49 k-points, cell with vacuum) on 16 vCPUs, summing to 12 min.", "Together these used 6.2 vCPU-hours.", "These runs were for 6 cuts of its faces together."]}}